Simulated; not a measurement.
{"formula": "Mg2OSe", "space_group": "Pmmn", "property": "Seebeck coefficient against doping and temperature", "of": {"carriers": "holes"}, "method": {"name": "Boltzmann equation at a constant relaxation time, on r²SCAN's bands with spin–orbit coupling", "program": "The DFT code and BoltzTraP2 26.3.1", "known_error": "In our only tests with gaps over 1 eV in r²SCAN, on three oxides and TiCoSb, whose gaps reach 2.2 eV, it fell short of all 14 measured coefficients, typically by a third. Our checks add no k-points between the lines that a note describes, so a value can occasionally be off by several times what they show, above all where many bands cross near an edge, as in a supercell."}, "notes": ["Each mass is that of one parabolic band with as many holes and the same conductivity or Seebeck coefficient.", "While one sign of carrier conducts, the coefficient depends on how the relaxation time changes with energy, and not on its length. The second set of values has scattering in proportion to the density of states, which in doped crystals missed measurements by more, nearly always falling short, and sometimes had the wrong sign.", "The highest power factor is sought among the dopings of 10¹⁷ to 10²¹ per cm³ that give the coefficient the carriers' own sign, and leave the Fermi level within 0.5 eV of the gap.", "Doping only moves the Fermi level in the static crystal's bands, which is crude at 10²¹ per cm³. Phonon drag and polarons are left out, and whether the crystal can be so doped or so heated isn't calculated.", "The remaining notes are on the crystal's structure and ground state.", "The gap in r²SCAN is typically 20 to 30% too narrow, by our tests."], "caution": "Some of these results are doubtful; see the notes after them.", "values": {"net_doping_per_cm3": [1e+18, 1e+19, 1e+20, 1e+21], "seebeck_coefficient_microvolt_per_K": {"300 K": [615, 417, 220, 44], "600 K": [672, 473, 275, 80], "900 K": [704, 505, 306, 111]}, "seebeck_coefficient_with_scattering_by_density_of_states_microvolt_per_K": {"300 K": [600, 403, 211, 42], "600 K": [664, 466, 268, 68], "900 K": [690, 491, 292, 86]}, "seebeck_coefficient_by_axis_microvolt_per_K": {"a": {"300 K": [615, 417, 220, 44], "600 K": [671, 473, 274, 79], "900 K": [702, 503, 304, 107]}, "b": {"300 K": [631, 433, 236, 60], "600 K": [697, 498, 300, 112], "900 K": [744, 545, 347, 161]}, "c": {"300 K": [563, 365, 170, -3], "600 K": [636, 438, 243, 149], "900 K": [761, 563, 374, 270]}}, "conductivity_over_relaxation_time_1e18_per_ohm_m_s": {"300 K": [0.042, 0.42, 4.2, 38], "600 K": [0.04, 0.4, 3.9, 35], "900 K": [0.037, 0.37, 3.6, 32]}, "conductivity_over_relaxation_time_by_axis_1e18_per_ohm_m_s": {"a": {"300 K": [0.12, 1.2, 12, 110], "600 K": [0.11, 1.1, 11, 100], "900 K": [0.11, 1.1, 10, 91]}, "b": {"300 K": [0.0032, 0.032, 0.32, 3.8], "600 K": [0.0035, 0.035, 0.36, 4.0], "900 K": [0.0038, 0.038, 0.38, 4.1]}, "c": {"300 K": [0.0014, 0.014, 0.12, 0.45], "600 K": [0.00089, 0.0089, 0.083, 0.52], "900 K": [0.00084, 0.0084, 0.082, 0.88]}}, "fermi_level_below_the_valence_band_top_eV": {"300 K": [-0.12, -0.06, 0.0, 0.15], "600 K": [-0.29, -0.17, -0.05, 0.15], "900 K": [-0.48, -0.3, -0.12, 0.13]}, "conductivity_mass_in_electron_masses": {"300 K": [0.67, 0.67, 0.68, 0.74], "600 K": [0.71, 0.71, 0.71, 0.8], "900 K": [0.77, 0.77, 0.78, 0.88]}, "seebeck_mass_in_electron_masses": {"300 K": [2.6, 2.6, 2.5, 1.5], "600 K": [2.0, 2.0, 1.9, 1.4], "900 K": [1.7, 1.7, 1.7, 1.4]}, "highest_power_factor_over_relaxation_time_1e10_W_per_m_K2_s": {"300 K": 22, "600 K": 38, "900 K": 49}, "doping_at_that_power_factor_per_cm3": {"300 K": 2e+20, "600 K": 3e+20, "900 K": 4e+20}, "seebeck_coefficient_at_that_power_factor_microvolt_per_K": {"300 K": 168, "600 K": 176, "900 K": 181}, "gap_of_these_bands_eV": 3.33}, "structure": {"origin_choice": 2, "cell": {"a": 3.684, "b": 4.047, "c": 8.092}, "sites": [["Mg", "2a", 0.25, 0.25, 0.1697], ["Mg", "2b", 0.25, 0.75, 0.4538], ["O", "2a", 0.25, 0.25, 0.4237], ["Se", "2a", 0.25, 0.25, 0.8339]], "relaxed_in": "r²SCAN", "starting_structure": "a calculated one from the Alexandria database"}, "ground_state": {"method": "r²SCAN", "program": "dft", "energy_above_hull_meV_per_atom": 71, "magnetic_order": "none"}, "notes_on_the_results": {"notes": ["The bands have a gap of 3.33 eV, against a gap of 3.35 eV without spin–orbit coupling.", "Within 0.3 eV of their top, the valence bands have maxima at the zone-boundary point k = (0, 0, 0.5) (one valley). Here k is in the reciprocal axes of the conventional cell. Valleys with a barrier of under 15 meV between them count as one. Where two bands cross, the interpolation can make the crossing look like a valley.", "The sums count the calculated bands' states within 1.2 eV of the band edges, with BoltzTraP2's limit on the Fermi function's argument (fd._FD_XMAX) set to 60. For the second set, our script finds the mean squared velocity at each energy in bins of 0.005 meV, on up to eight randomly shifted k-meshes.", "BoltzTraP2 interpolated the bands from 630 k-points that symmetry leaves distinct, and misses further points near the edges by about 1 meV. The crystal's lattice planes lie up to 8.1 Å apart, so each k-point near a band edge was put on a line of 16 across the zone, at right angles to those planes. As a check, the sums were repeated with lines of half as many, and with a Fourier series that is smoother from one line to the next, each time with other random shifts. That changes the given tables of Seebeck coefficients and conductivities by 1% or less, with a coefficient's size taken as at least 86 μV/K and at most 500.", "The values without an axis are for grains of all orientations side by side. It can conduct under 5% as well along b and along c as it does at best, so the coefficient there is of little use."]}, "run_times": {"this_property": ["r²SCAN+SOC single point with band energies, 3 runs (8 atoms, 72 k-points): from 10 s (bands at 69 k-points) to 18 s (bands at 128 k-points) on 16 vCPUs (AMD EPYC), summing to 43 s.", "r²SCAN+SOC single point with band energies, 2 runs (8 atoms, 72 k-points, bands at 131 k-points): 35 to 37 s each on 4 vCPUs (Intel Xeon).", "BoltzTraP2, band interpolation and Boltzmann transport, 3 runs (8 atoms, 6 bands): from 11 s (630 irreducible k-points) to 21 s (477 irreducible k-points) on 4 vCPUs (Intel Xeon), summing to 52 s.", "BoltzTraP2, band interpolation and search for valleys (8 atoms, 6 bands, 374 irreducible k-points): 4 s on 4 vCPUs (AMD EPYC).", "Together these used 20 vCPU-minutes."]}}